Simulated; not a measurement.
{"formula": "BaNi2In8O15", "space_group": "Cmc2_1", "property": "relaxed structure and formation energy", "method": {"name": "r²SCAN+U (U = 2.4 eV on Ni)", "program": "dft", "known_error": "On oxides and halides with a U in our tests, it missed measured formation enthalpies by 0.03 eV per atom and volumes by 1% on average. Its competing phases and elements may have used any of our builds. Put on one zero, their energies agreed within 0.13 meV per atom in nine of ten, but about one magnetic run in fifty ended in another state."}, "notes": ["A learned potential took the relaxation's first steps, and DFT finished it. No distortion of lower symmetry was looked for, except any that an order of spins or orbitals brings, so the crystal may be unstable against one.", "The hull is built from a list of measured and predicted phases of these elements, in the same method. Most of those were relaxed by a learned potential and then loosely by DFT, which in a few left the potential's cell as it was.", "The energies of the metals with a U, and of O₂, F₂ and Cl₂, each have a shift that is fitted to measured formation enthalpies.", "A label such as In1 counts that element's sites, in the structure's order.", "The formation energy is relative to bcc Ba, Ni's fitted energy, tetragonal In and O₂'s fitted energy.", "Our list of phases has no other structure of this formula, so none was compared.", "The relaxed crystal is itself among the listed phases, one from the Materials Project.", "In our tests on oxides of divalent Mn or Ni, the gap in r²SCAN with a U was mostly too narrow, by up to 1.8 eV.", "r²SCAN+U can choose the wrong magnetic order, or give one to a crystal that really has none."], "structure": {"cell": {"a": 12.256, "b": 11.106, "c": 9.947}, "sites": [["Ba", "4a", 0, 0.2147, 0.004], ["Ni", "8b", 0.2453, 0.089, 0.0936], ["In", "4a", 0, 0.0641, 0.345], ["In", "4a", 0, 0.4424, 0.6213], ["In", "8b", 0.1314, 0.1637, 0.6288], ["In", "8b", 0.1312, 0.329, 0.3327], ["In", "8b", 0.2354, 0.4134, 0.8682], ["O", "4a", 0, 0.1067, 0.7524], ["O", "4a", 0, 0.2386, 0.4743], ["O", "4a", 0, 0.386, 0.2084], ["O", "8b", 0.1298, 0.0116, 0.4877], ["O", "8b", 0.1303, 0.1558, 0.2341], ["O", "8b", 0.1285, 0.34, 0.7172], ["O", "8b", 0.1275, 0.4749, 0.4763], ["O", "8b", 0.2452, 0.4365, 0.2254], ["O", "8b", 0.2471, 0.2502, 0.4812]], "relaxed_in": "r²SCAN+U (U = 2.4 eV on Ni)", "before_relaxation": {"source": "a calculated one from the Materials Project", "space_group": "Cmc2_1", "cell": {"a": 12.449, "b": 11.237, "c": 10.071}, "sites": [["Ba", "4a", 0, 0.2235, 0], ["Ni", "8b", 0.2446, 0.0884, 0.0936], ["In", "4a", 0, 0.0638, 0.3441], ["In", "4a", 0, 0.4396, 0.6196], ["In", "8b", 0.1313, 0.1643, 0.6293], ["In", "8b", 0.1309, 0.331, 0.3324], ["In", "8b", 0.2375, 0.4127, 0.8682], ["O", "4a", 0, 0.109, 0.7545], ["O", "4a", 0, 0.2434, 0.4769], ["O", "4a", 0, 0.3885, 0.2078], ["O", "8b", 0.129, 0.0128, 0.488], ["O", "8b", 0.1291, 0.1573, 0.2335], ["O", "8b", 0.1293, 0.3404, 0.7181], ["O", "8b", 0.129, 0.4764, 0.477], ["O", "8b", 0.2463, 0.4371, 0.2254], ["O", "8b", 0.2471, 0.2514, 0.4812]]}}, "values": {"formation_energy_eV_per_atom": -1.895, "energy_above_hull_meV_per_atom": 21, "band_gap_eV": 1.88, "gap_is_direct": false, "least_direct_gap_eV": 1.9, "density_g_per_cm3": 6.93, "volume_Å3_per_atom": 13.02, "magnetic_order": "antiferromagnetic", "kind_of_order_is_decided_in_this_method": true, "net_moment_μB_per_formula_unit": 0.0, "dimensions_of_bonding": 3, "is_polar": true, "nearest_neighbours_Å": {"Ni–O": 2.07, "In–O": 2.09, "Ba–O": 2.78}, "neighbours": {"Ba": "10 O (8 at 2.78 to 3.13 and 2 at 3.54 Å), 2 Ni at 3.43 Å and 1 In at 3.48 Å [2 more O at 3.80 Å]", "Ni": "6 O at 2.07 to 2.14 Å [NiO₆ octahedron, angles 84 to 102°]", "In1, In3 and In4": "6 O at 2.11 to 2.38 Å [InO₆ octahedron, uneven bonds, angles 81 to 108°]", "In2": "6 O (1 at 2.09, 4 at 2.16 and 1 at 2.70 Å) [InO₅ square pyramid]", "In5": "6 O at 2.11 to 2.25 Å [InO₆ octahedron, angles 81 to 107°]", "O1 and O3": "3 In at 2.09 to 2.12 Å and 1 Ba at 2.78 Å", "O2": "6 In (5 at 2.33 to 2.38 and 1 at 2.70 Å)", "O4, O5 and O9": "1 Ni at 2.09 to 2.12 Å, 3 In at 2.15 to 2.26 Å and 1 Ba at 2.87 to 3.13 Å", "O6": "1 Ni at 2.13 Å, 3 In (2 at 2.15 and 1 at 2.16 Å) and 1 Ba at 3.54 Å", "O7 and O8": "1 Ni at 2.07 to 2.14 Å and 3 In at 2.11 to 2.19 Å"}, "shortest_distances_of_other_pairs_Å": {"Ni–In": 2.74, "In–In": 3.15}, "lowest_mixture_of_other_formulas": [{"formula": "In2O3", "space_group": "Ia-3", "share_of_atoms": 0.577, "formation_energy_eV_per_atom": -1.94, "structure_is_from": "the Materials Project"}, {"formula": "BaIn2O4", "space_group": "P2_1/m", "share_of_atoms": 0.269, "formation_energy_eV_per_atom": -2.255, "structure_is_from": "OQMD"}, {"formula": "NiO", "space_group": "Fm-3m", "share_of_atoms": 0.154, "formation_energy_eV_per_atom": -1.234, "structure_is_from": "the Materials Project"}], "energy_above_that_mixture_meV_per_atom": 21}, "notes_on_the_results": {"notes": ["Through its 10 O, Ba shares faces with 2 Ni and 1 In, edges with 8 In, and corners with 2 Ni and 11 In. Through its 6 O, Ni shares faces with 1 Ba and 1 In, edges with 5 In, and corners with 1 Ba and 5 In. Through its 6 O, each In shares faces with 0 to 1 Ba and 0 to 1 Ni, edges with 1 Ba, 0 to 2 Ni and 4 to 6 In, and corners with 0 to 2 Ba, 0 to 4 Ni and 3 to 7 In (In–O–In 114 to 179°).", "Occupations of the d shells' natural orbitals, out of 1 for each spin, with U = 2.4 eV on Ni: Ni, majority 1.00 × 3, 0.99 × 2 and minority 1.00 × 2, 0.99, 0.16, 0.14.", "The band gap is indirect, from the zone-boundary point k = (0.5, 0.5, 0) to Γ. The least direct gap lies at Γ. Here k is in the reciprocal axes of the conventional cell."]}, "run_times": {"relaxation_and_ground_state": ["The learned potential PET-OMat, first guess at the structure, which DFT may not use (52 atoms): 12 s on 4 vCPUs (Intel Xeon).", "r²SCAN+U single point, 22 runs (spin-polarised): from 18 s (52 atoms, 8 k-points, light settings) to 2.6 min (52 atoms, 60 k-points) on 16 vCPUs, summing to 17 min.", "r²SCAN+U single point, 2 runs (52 atoms, 8 k-points, light settings): 24 s and 44 s (spin-polarised) on 4 vCPUs (Intel Xeon).", "r²SCAN+U relaxation (52 atoms, 16 k-points, spin-polarised, 5 steps): 38 s on 16 vCPUs (Intel Xeon).", "r²SCAN+U single point with band energies, 2 runs (52 atoms, 60 k-points, spin-polarised): 2.0 min (bands at 54 k-points) and 4.3 min (bands at 51 k-points) on 16 vCPUs.", "Together these used 6.4 vCPU-hours."]}}